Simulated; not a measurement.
{"formula": "HfFeIrAl", "space_group": "F-43m", "property": "Seebeck coefficient against doping and temperature", "of": {"carriers": "holes"}, "method": {"name": "Boltzmann equation at a constant relaxation time, on HSE06's bands with spin–orbit coupling", "program": "The DFT code and BoltzTraP2 26.3.1", "known_error": "In our tests on 16 doped crystals with gaps under 1 eV in r²SCAN, it missed 66 measured coefficients by 20 μV/K in the median, and nine in ten by under 70. Our tests had bands that were fitted to HSE06's levels at fewer k-points."}, "notes": ["In an intermetallic compound of a transition metal, HSE06 can make the gap far too wide.", "Each mass is that of one parabolic band with as many holes and the same conductivity or Seebeck coefficient.", "While one sign of carrier conducts, the coefficient depends on how the relaxation time changes with energy, and not on its length. The second set of values has scattering in proportion to the density of states, which in doped crystals missed measurements by more, nearly always falling short, and sometimes had the wrong sign.", "Doping only moves the Fermi level in the static crystal's bands, which is crude at 10²¹ per cm³. Phonon drag and polarons are left out, and whether the crystal can be so doped or so heated isn't calculated.", "The remaining notes are on the crystal's structure and ground state.", "r²SCAN puts the magnetic metals Cr, Fe and Co too low in energy beside many of their compounds, so one that has been made can seem unstable, most of all where that element is among its competing phases.", "In an intermetallic compound, boride, carbide or silicide of a transition metal, the gap in r²SCAN can be too wide as well as too narrow."], "caution": "Some of these results are doubtful; see the notes after them.", "structure": {"cell": {"a": 6.146}, "sites": [["Hf", "4a", 0, 0, 0], ["Fe", "4c", 0.25, 0.25, 0.25], ["Ir", "4d", 0.75, 0.75, 0.75], ["Al", "4b", 0.5, 0.5, 0.5]], "relaxed_in": "r²SCAN", "starting_structure": "a calculated one from the Open Quantum Materials Database"}, "values": {"net_doping_per_cm3": [1e+18, 1e+19, 1e+20, 1e+21], "seebeck_coefficient_microvolt_per_K": {"300 K": [442, 248, 90, 31], "600 K": [535, 339, 159, 66], "900 K": [596, 401, 215, 101]}, "seebeck_coefficient_with_scattering_by_density_of_states_microvolt_per_K": {"300 K": [394, 202, 53, -2], "600 K": [479, 283, 105, 2], "900 K": [530, 333, 146, 14]}, "conductivity_over_relaxation_time_1e18_per_ohm_m_s": {"300 K": [0.062, 0.61, 5.6, 37], "600 K": [0.056, 0.56, 5.2, 37], "900 K": [0.051, 0.5, 4.8, 36]}, "undoped_seebeck_coefficient_microvolt_per_K": {"900 K": 242}, "undoped_seebeck_coefficient_with_scattering_by_density_of_states_microvolt_per_K": {"900 K": 744}, "undoped_conductivity_over_relaxation_time_1e18_per_ohm_m_s": {"900 K": 0.0035}, "undoped_carriers_of_each_sign_per_cm3": {"900 K": 4.7e+16}, "fermi_level_below_the_valence_band_top_eV": {"300 K": [-0.07, 0.0, 0.1, 0.4], "600 K": [-0.19, -0.07, 0.08, 0.39], "900 K": [-0.35, -0.16, 0.04, 0.36]}, "conductivity_mass_in_electron_masses": {"300 K": [0.45, 0.46, 0.5, 0.76], "600 K": [0.5, 0.51, 0.54, 0.76], "900 K": [0.56, 0.56, 0.59, 0.78]}, "seebeck_mass_in_electron_masses": {"300 K": [0.67, 0.67, 0.69, 1.0], "600 K": [0.69, 0.69, 0.72, 1.1], "900 K": [0.75, 0.75, 0.79, 1.2]}, "highest_power_factor_over_relaxation_time_1e10_W_per_m_K2_s": {"300 K": 4.9, "600 K": 16, "900 K": 37}, "doping_at_that_power_factor_per_cm3": {"300 K": 4e+19, "600 K": 1e+21, "900 K": 1e+21}, "seebeck_coefficient_at_that_power_factor_microvolt_per_K": {"300 K": 137, "600 K": 66, "900 K": 101}, "with_a_coefficient_of_at_least_100_microvolt_per_K": {"highest_power_factor_over_relaxation_time_1e10_W_per_m_K2_s": {"600 K": 13}, "doping_at_that_power_factor_per_cm3": {"600 K": 1e+20}, "seebeck_coefficient_at_that_power_factor_microvolt_per_K": {"600 K": 134}}, "gap_of_these_bands_eV": 1.4}, "ground_state": {"method": "r²SCAN", "program": "dft", "energy_above_hull_meV_per_atom": 50, "magnetic_order": "none"}, "notes_on_the_results": {"notes": ["HSE06's levels were calculated at every k-point. A rough fit to them, from r²SCAN's bands, served only to choose the first of those k-points.", "The bands have a gap of 1.40 eV, against a gap of 0.45 eV in r²SCAN with spin–orbit coupling.", "Within 0.3 eV of their top, the valence bands have maxima at Γ (one valley, shared by 2 bands).", "The sums count the calculated bands' states within 1.2 eV of the band edges, with BoltzTraP2's limit on the Fermi function's argument (fd._FD_XMAX) set to 60. For the second set, our script finds the mean squared velocity at each energy in bins of 0.005 meV, on up to eight randomly shifted k-meshes.", "BoltzTraP2 interpolated the bands from 216 k-points that symmetry leaves distinct, and misses further points near the edges by about 1 meV. As a check, the sums were repeated with those further points in the interpolation, with other random shifts. That changes the given tables of Seebeck coefficients and conductivities by 1% or less, with a coefficient's size taken as at least 86 μV/K and at most 500.", "The undoped values hang on the gap, and the coefficient above all on the assumption that electrons and holes have the same relaxation time. At 900 K they hold only for a perfect crystal, since a real one's defects can outnumber so few carriers. At 300 and 600 K so few carriers cross the gap that they aren't given.", "The highest power factor is sought among the dopings of 10¹⁷ to 10²¹ per cm³ that give the coefficient the carriers' own sign, and leave the Fermi level within 0.5 eV of the gap. At 600 and 900 K it is still rising at one of those limits. At 600 K its coefficient is under 100 μV/K in size, so the carriers' own conduction of heat would leave a poor thermoelectric."]}, "run_times": {"this_property": ["r²SCAN+SOC single point with band energies, 6 runs (4 atoms, 7×7×7 k-mesh): from 9 s (bands at 2 k-points) to 27 s (bands at 120 k-points) on 4 vCPUs, summing to 97 s.", "Gaussian-process model of a hybrid's correction to the bands, 4 runs: 2 to 3 s each on 4 vCPUs (Intel Xeon), summing to 9 s.", "HSE06+SOC single point with band energies, 3 runs (4 atoms, 5×5×5 k-mesh, light settings): from 37 s (bands at 18 k-points) to 49 s (bands at 22 k-points) on 16 vCPUs (AMD EPYC), summing to 2.1 min.", "HSE06+SOC single point with band energies, 3 runs (4 atoms, 5×5×5 k-mesh, light settings): from 73 s (bands at 7 k-points) to 6.1 min (bands at 121 k-points) on 16 vCPUs (Intel Xeon), summing to 12 min.", "BoltzTraP2, band interpolation and Boltzmann transport, 2 runs (4 atoms, 14 bands): 24 s (244 irreducible k-points) and 34 s (216 irreducible k-points) on 4 vCPUs (AMD EPYC).", "BoltzTraP2, band interpolation and search for valleys (4 atoms, 14 bands, 216 irreducible k-points): 5 s on 4 vCPUs (AMD EPYC).", "Together these used 3.9 vCPU-hours."]}}